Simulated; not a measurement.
{"formula": "SrFeGe", "space_group": "P4/nmm", "property": "plasma frequency and Fermi velocity", "method": {"name": "r²SCAN+rVV10", "program": "The DFT code and BoltzTraP2 26.3.1", "known_error": "In our tests on 28 metals, its plasma frequencies missed the measured ones by 13% in the median and were mostly too high, most of all in the magnets Fe and FeSn, at 1.7 and 2.6 times the measured."}, "notes": ["BoltzTraP2 interpolated the bands from 2293 irreducible k-points. The sums over the Fermi surface are at 300 K, without spin–orbit coupling, averaged over magnetic domains. The plasma frequency is Drude's, unscreened. All electrons are taken to have one mean free path λ, which isn't calculated. Correlations that make electrons heavier are left out.", "These are the figures of the magnetic order that is given, and can change much with that order.", "The remaining notes are on the crystal's structure and ground state.", "r²SCAN puts the magnetic metals Cr, Fe and Co too low in energy beside many of their compounds, so one that has been made can seem unstable, most of all where that element is among its competing phases.", "r²SCAN+rVV10 can give a metal moments that are too large, or that the real one lacks, and can choose the wrong order."], "caution": "Some of these results are doubtful; see the notes after them.", "values": {"plasma_frequency_eV": 0.58, "rms_fermi_velocity_1e5_m_per_s": 2.32, "resistivity_times_mean_free_path_1e-16_ohm_m2": 388, "lowest_plasma_frequency_eV": 0.26, "highest_plasma_frequency_eV": 0.69, "resistivity_times_mean_free_path_along_best_axis_1e-16_ohm_m2": 286, "resistivity_times_mean_free_path_along_worst_axis_1e-16_ohm_m2": null}, "structure": {"origin_choice": 2, "cell": {"a": 4.3, "c": 7.256}, "sites": [["Sr", "2c", 0.25, 0.25, 0.3251], ["Fe", "2a", 0.75, 0.25, 0], ["Ge", "2c", 0.25, 0.25, 0.8119]], "relaxed_in": "r²SCAN+rVV10", "starting_structure": "a guess, made by putting other elements into a known structure and scaling its cell"}, "ground_state": {"method": "r²SCAN+rVV10", "program": "dft", "energy_above_hull_meV_per_atom": 168, "magnetic_order": "antiferromagnetic"}, "notes_on_the_results": {"notes": ["The plasma frequency is 0.69 eV in the ab plane and 0.26 along c, with a root mean square of 0.58. On their own k-mesh, these sums have 0.053 states per eV and atom at the Fermi level.", "The resistivity times λ is 286 × 10⁻¹⁶ Ω m² in the ab plane and 1400 along c, with a harmonic mean of 388. A product of over 999 isn't given as a value, since it is only rough, and the k-mesh's noise can make it far too low.", "In this method it has few carriers, whose number rests on a slight overlap of the bands, so these figures are only rough.", "The remaining notes are on the crystal's structure and ground state.", "The crystal's relaxation moved far from the starting structure.", "The crystal's strongest bonds, judged by their lengths, formed layers before its relaxation, and now form a three-dimensional network.", "In its magnetic order, a distortion strains the crystal by up to 1.3%, which is averaged out in the structure that is given."]}, "run_times": {"this_property": ["r²SCAN+rVV10 single point with band energies, 13 runs (12 atoms, 320 k-points, spin-polarised): from 23 s (bands at 320 k-points) to 1.8 min (bands at 573 k-points) on 16 vCPUs, summing to 12 min.", "BoltzTraP2, band interpolation and Boltzmann transport, 5 runs (12 atoms, 12 bands): from 4 s (54 irreducible k-points) to 37 s (2,293 irreducible k-points) on 4 vCPUs (AMD EPYC), summing to 59 s.", "Together these used 3.2 vCPU-hours."]}}